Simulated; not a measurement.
{"capacitor": "A film of wurtzite GaN (0001), 8 cation planes thick, at the polar bulk's lattice, between Ni(111) electrodes", "model": "It's a periodic stack at 0 K, which starts as one domain with abrupt, coherent interfaces, though the search may move their outermost anions. One slab of the electrode joins the film's top to the next image's bottom, which shorts the capacitor. The cell's area is 35.1 Å², each plane has 4 of the film's cations, and the electrodes are strained onto it. Unless a change is named, the film starts stoichiometric, in whole bilayers. Polarisation is counted from the flat, layered form's, so it points to the metal-polar face.", "method": "Plane-wave PAW DFT in VASP 6.6.1 at 520 eV, with 5 irreducible k-points, Gaussian smearing of 0.15 eV and collinear spin. For each face the learned potential PET-MAD proposed structures, from a basin-hopping search of the registry and the outermost atoms' places, at one orientation of the electrode. Where it found several low ones, they were ranked by three DFT steps each, in a film of 6 cation planes whose middle was held as in the bulk. The whole stack's atoms and its third cell vector were then relaxed in r²SCAN+rVV10, with PET-MAD proposing the steps. Every other method is a single point on that structure. A barrier is the distance from the Fermi level to the film's band edge, extrapolated to its outermost cations along the straight line of the electrostatic potential at its middle's atoms, whose slope is the field. In a polar (001) fluorite that line is fitted with a tail from each face, which falls to 31% a plane, so its field is the one that the middle would have without the faces' distortions. r²SCAN+rVV10's edges are those of a crystal that repeats the film's middle, on a Γ-centred mesh and without spin–orbit coupling. Each other method's edges are those, moved by its difference from r²SCAN+rVV10 in the bulk. r²SCAN+rVV10, PBEsol, LDA and RPBE, whose gaps are too small, are each self-consistent in the whole stack. The values with HSE06's edges keep r²SCAN+rVV10's potential and Fermi level in the stack. The polarisation is the Berry phase of the crystal that repeats the middle, and the displacement field adds the electrons' response to the film's field, by PBEsol's optical permittivity. A layer's offset is null where it lacks a fifth or more of the bulk's anions. A contact is a pair within 1.2 times the sum of its covalent radii, and isn't a bond where anions lie between two metals.", "known_errors": "These ideal interfaces miss our marks against measured ones, which are rough, oxidised and full of defects. Our 52 barriers with HSE06's edges are a mean of 0.6 eV (28%) off, counting three that we couldn't calculate as wholly wrong, and their changes between electrodes 0.47 eV (94%), with 71% of signs right. In GaN the Fermi level always came out too near the valence band, by up to 1.2 eV. In our own tests, HSE06 in the whole stack differed from its edges alone by a mean of 0.15 eV, and by up to 0.7 (25%). An electrode twice as thick moved two stacks' barriers by up to 0.07 eV (3%), and Quantum ESPRESSO matched VASP's PBEsol barriers to a mean of 0.01 eV (under 1%). The barriers' changes on switching also miss our mark. Eight are a mean of 0.7 eV (130%) from measured ones, which is worse than guessing no change. SrRuO₃'s screening length on BaTiO₃ is 2.1 and 3.4 times two measured ones. An electrode twice as thick moved two stacks' changes by 0.05 eV (14 and 10%). Faces of nearly the same energy can have very different barriers, and the search can miss a lower one. Between HfO₂, Hf₀.₅Zr₀.₅O₂ and ZrO₂ on one electrode, beyond the usual shift between those films, 30% of the barriers differed by over 0.25 eV (14% of their mean), and the worst by 2.5 eV, which can reverse the change on switching. So such a difference may come from the face that was found, and not from the film or electrode.", "numerical_checks": "The relaxation took 4 DFT points, and left a largest force of 0.029 eV/Å. A finer k-mesh moves PBEsol's barriers by up to 0.022 eV (1.1% of its gap), and the voltage across the film from 0.478 to 0.492 V (by 3%).", "the_film's_bulk": {"lattice": "stress-free", "atoms_in_its_cell": 4, "that_cell's_r²SCAN+rVV10_edges_A": [3.181, 3.181, 5.181], "angles_deg": [90.0, 90.0, 120.0], "gaps_eV": {"r²SCAN+rVV10": 2.32, "PBEsol": 1.91, "LDA": 1.96, "RPBE": 2.01, "TASK": 3.0, "HSE06": 3.25}, "the_polar_phase's_r²SCAN+rVV10_polarisation_across_the_film_uC_per_cm2": 133.9, "its_PBEsol_optical_permittivity": 5.9}, "the_electrodes": {"crystal": "fcc Ni", "face": "Ni(111)", "r²SCAN+rVV10_bulk_a_b_c_A": [3.469, 3.469, 3.469], "principal_strains_to_fit_the_film_percent": [-1.9, -1.9], "atomic_planes": 5, "atoms_in_its_first_plane": {"Ni": 7}}, "on_switching": {"about": "The downward state is the upward one inverted. Each polarity has its own lowest interfaces, so these include any change in their bonding or registry, which a real electrode may not follow. The effective screening length is ε₀ times the barrier's change over the displacement field's, and is negative where that bonding outweighs the imperfect screening.", "either_electrode": {"electron_barrier_with_the_polarisation_pointing_away_less_towards_it_eV": {"r²SCAN+rVV10": -0.53, "PBEsol": -0.48, "LDA": -0.45, "RPBE": -0.51, "the_methods_agree_in_sign": "yes", "PBEsol_on_a_finer_k-mesh": -0.49}, "r²SCAN+rVV10_effective_screening_length_A": -0.017}}, "polarised_upwards": {"outcome": "It stays polar, with 101% of the bulk's polarisation across its middle.", "between_the_outermost_cation_planes_A": 18.2, "barriers_at_the_bottom_and_top_eV": {"HSE06's edges on r²SCAN+rVV10's line-up": {"for_electrons": [1.24, 1.78], "for_holes": [1.99, 1.45]}, "r²SCAN+rVV10": {"for_electrons": [0.87, 1.4], "for_holes": [1.42, 0.89]}, "PBEsol": {"for_electrons": [0.62, 1.09], "for_holes": [1.27, 0.79]}, "LDA": {"for_electrons": [0.69, 1.14], "for_holes": [1.25, 0.8]}, "RPBE": {"for_electrons": [0.66, 1.16], "for_holes": [1.33, 0.83]}, "PBEsol_on_a_finer_k-mesh": {"for_electrons": [0.62, 1.12], "for_holes": [1.26, 0.77]}}, "upward_field_in_the_film_MV_per_cm": {"r²SCAN+rVV10": 2.9, "PBEsol": 2.6, "LDA": 2.5, "RPBE": 2.8}, "r²SCAN+rVV10_in_the_middle": {"upward_polarisation_of_its_structure_at_no_field_uC_per_cm2": 135.3, "upward_displacement_field_uC_per_cm2": 136.8, "strain_across_the_film_percent": 0.1}, "r²SCAN+rVV10_cation_planes_from_the_bottom": {"height_A": [0.0, 2.59, 5.19, 7.78, 10.37, 12.97, 15.56, 18.2], "cations'_offset_above_their_layer's_anions_A": [0.66, 0.64, 0.65, 0.65, 0.65, 0.65, 0.64, 0.7], "that_offset_in_the_bulk_A": [0.64, 0.64, 0.64, 0.64, 0.64, 0.64, 0.64, 0.64], "states_at_the_Fermi_level_per_eV_and_cation": [0.019, 0.0025, 0.00041, 0.0002, 0.00066, 0.0034, 0.018, 0.046], "cations'_mean_Bader_charge_e": [1.59, 1.62, 1.62, 1.62, 1.62, 1.62, 1.61, 1.32]}, "r²SCAN+rVV10_interfaces": {"bottom": {"outermost_cations_to_the_electrode's_first_plane_A": 2.49, "that_plane's_buckling_A": 0.07, "outermost_non-metals'_heights_beyond_those_cations_A": {"N": [0.52, 0.7, 0.7, 0.71]}, "contacts_from_the_film_to_the_electrode": [{"pair": "N–Ni", "per_nm2": 20.0, "shortest_and_mean_A": [1.92, 2.1]}, {"pair": "Ga–Ni", "per_nm2": 17.1, "shortest_and_mean_A": [2.62, 2.73]}], "Bader_charge_of_the_electrode's_nearer_half_e_per_nm2": 3.52, "outermost_non-metals'_mean_Bader_charges_e": {"N": -1.5}, "mean_moment_in_the_electrode's_first_plane_muB": 0.78, "search": "PET-MAD relaxed 192 structures, and DFT tried 4. In J/m² over the chosen one they had 0.00, 0.08, 0.82, 0.98 in r²SCAN+rVV10, roughly, and 0.00, 0.04, 0.49, 0.56 on PET-MAD."}, "top": {"outermost_cations_to_the_electrode's_first_plane_A": 2.24, "that_plane's_buckling_A": 0.14, "outermost_non-metals'_heights_beyond_those_cations_A": {"N": [-0.7, -0.7, -0.7, -0.7]}, "contacts_from_the_film_to_the_electrode": [{"pair": "Ga–Ni", "per_nm2": 31.4, "shortest_and_mean_A": [2.37, 2.66]}], "the_film_is_reconstructed_here": "Its outermost cations lie up to 1.8 Å from the bulk's sites.", "Bader_charge_of_the_electrode's_nearer_half_e_per_nm2": -1.94, "outermost_non-metals'_mean_Bader_charges_e": {"N": -1.55}, "mean_moment_in_the_electrode's_first_plane_muB": 0.56, "search": "PET-MAD relaxed 192 structures, and DFT tried 2. In J/m² over the chosen one they had 0.00, 0.96 in r²SCAN+rVV10, roughly, and 0.00, 0.61 on PET-MAD."}}, "r²SCAN+rVV10_structure": {"formula": "Ga32N32Ni35", "cell_A": [[6.363, 0.0, 0.0], [-3.181, 5.51, 0.0], [2.99, -0.151, 31.02]], "only_these_atoms_are_printed": "those from 0.7 Å inside the outermost cations' planes to 3.7 Å outside", "atoms_x_y_z_A": "Ni 1.78 2.01 -2.51; Ni 3.69 0.52 -2.51; Ni 4.03 2.92 -2.51; Ni 2.28 4.38 -2.49; Ni -0.53 1.31 -2.49; Ni -1.79 5.28 -2.49; Ni -0.01 3.66 -2.44; N 3.14 3.65 -0.71; N 1.58 0.89 -0.70; N 4.75 0.91 -0.70; N -0.02 3.65 -0.52; Ga 3.16 5.49 -0.03; Ga -0.02 5.49 0.01; Ga 1.57 2.73 0.01; Ga 4.74 2.73 0.01; N -0.01 5.46 17.50; N 1.57 2.72 17.50; Ga 3.15 1.79 18.18; Ga 1.59 4.57 18.20; Ga -1.59 4.53 18.21; Ga -0.02 1.79 18.22; Ni -0.21 5.33 20.37; Ni 5.25 0.61 20.41; Ni -0.66 2.97 20.41; Ni 1.17 1.39 20.43; Ni -2.49 4.53 20.47; Ni 1.62 3.75 20.48; Ni 3.43 2.18 20.51"}}, "run_times": ["r²SCAN+rVV10 relaxation of the film's bulk crystal in VASP (4 atoms): 376 s on 32 vCPUs (AMD EPYC).", "r²SCAN+rVV10, PBEsol, LDA, RPBE, TASK band edges of the film's bulk crystal in VASP (4 atoms): 32 s on 32 vCPUs (AMD EPYC).", "HSE06 band edges of the film's bulk crystal in VASP (4 atoms): 191 s on 32 vCPUs (AMD EPYC).", "r²SCAN+rVV10 Berry phases and PBEsol optical permittivity of the film's bulk crystal in VASP (4 atoms): 230 s on 32 vCPUs (AMD EPYC).", "r²SCAN+rVV10 relaxation of an electrode's bulk crystal in VASP (4 atoms): 412 s on 16 vCPUs (AMD EPYC).", "search for an interface's structure with the learned potential PET-MAD, 2 runs (67 atoms): 293 to 355 s each on 32 vCPUs (AMD EPYC).", "first relaxation of a capacitor with the learned potential PET-MAD, 6 runs (83 to 99 atoms): 13 to 18 s each on 8 vCPUs (AMD EPYC).", "r²SCAN+rVV10 relaxation of a capacitor in VASP, with steps from PET-MAD, 6 runs (83 to 99 atoms): 4,999 to 9,973 s each on 32 vCPUs (AMD EPYC, Intel Xeon).", "r²SCAN+rVV10 single point of a capacitor in VASP, with Bader charges by critic2 (99 atoms): 3,332 s on 32 vCPUs (AMD EPYC).", "PBEsol, LDA, RPBE single points of a capacitor in VASP (99 atoms): 4,570 s on 32 vCPUs (AMD EPYC).", "PBEsol single point of a capacitor in VASP (99 atoms): 2,123 s on 32 vCPUs (AMD EPYC).", "single points of a capacitor in VASP, with no result: 3,470 s on 32 vCPUs (AMD EPYC).", "r²SCAN+rVV10 band edges and Berry phase of a crystal that repeats the film's middle in VASP (4 atoms): 44 s on 32 vCPUs (AMD EPYC)."]}